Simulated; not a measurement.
{"formula": "Ba3Ag2Sn7", "space_group": "Cmmm", "property": "electric field gradients and quadrupole couplings", "method": {"name": "r²SCAN", "program": "dft", "known_error": "In our tests on 74 crystals, 83 quadrupole couplings of various elements lay typically 10% from the measured ones, and within 25% four times in five, though small ones can be far off."}, "notes": ["The gradients are for atoms at rest. Vzz is the tensor's principal value of largest size. A coupling is the size of eQVzz/h, for the isotope's tabulated quadrupole moment Q (Stone, IAEA, INDC(NDS)-0833, 2021). A site's number counts its element's sites in the structure's order.", "Spin–orbit coupling is left out, which can move the gradients at and beside Sn. In our tests it moved some heavy elements' by next to nothing, and Bi's in Bi₂Se₃ by over half."], "caution": "Some of these results are doubtful; see the notes after them.", "structure": {"cell": {"a": 4.853, "b": 29.986, "c": 4.993}, "sites": [["Ba", "2a", 0, 0, 0], ["Ba", "4j", 0, 0.319, 0.5], ["Ag", "4i", 0, 0.1314, 0], ["Sn", "2c", 0.5, 0, 0.5], ["Sn", "4i", 0, 0.2234, 0], ["Sn", "4i", 0, 0.4162, 0], ["Sn", "4j", 0, 0.0835, 0.5]], "relaxed_in": "r²SCAN", "starting_structure": "a calculated one from the Alexandria database"}, "values": {"sites": {"Ba1": {"Vzz_1e21_V_per_m2": 2.68, "asymmetry": 0.96, "Vzz_axis": "along b", "isotope": "137Ba", "quadrupole_coupling_size_MHz": 15.3, "highest_NQR_line_MHz": 8.75}, "Ba2": {"Vzz_1e21_V_per_m2": -1.61, "asymmetry": 0.57, "Vzz_axis": "along a", "isotope": "137Ba", "quadrupole_coupling_size_MHz": 9.2, "highest_NQR_line_MHz": 4.84}, "Ag": {"Vzz_1e21_V_per_m2": 1.32, "asymmetry": 0.97}, "Sn1": {"Vzz_1e21_V_per_m2": 13.8, "asymmetry": 0.08}, "Sn2": {"Vzz_1e21_V_per_m2": 11.8, "asymmetry": 0.8}, "Sn3": {"Vzz_1e21_V_per_m2": 16.0, "asymmetry": 0.81}, "Sn4": {"Vzz_1e21_V_per_m2": -14.1, "asymmetry": 0.7}}}, "ground_state": {"method": "r²SCAN", "program": "dft", "energy_above_hull_meV_per_atom": 86, "magnetic_order": "none"}, "notes_on_the_results": {"notes": ["At Ag, Sn1, Sn2, Sn3 and Sn4, a coarser mesh of k-points may change the gradient by up to a quarter, or by 0.04 × 10²¹ V/m² where it is small.", "Where the asymmetry is near 1, Vzz's sign and axis say little."]}, "run_times": {"this_property": ["r²SCAN single point with electric field gradients, 2 runs (12 atoms): 9 s (240 k-points) and 22 s (640 k-points) on 16 vCPUs (AMD EPYC)."]}}